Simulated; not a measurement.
{"formula": "Rh5AgZn6", "space_group": "Immm", "property": "plasma frequency and Fermi velocity", "method": {"name": "r²SCAN", "program": "The DFT code and BoltzTraP2 26.3.1", "known_error": "In our tests on 28 metals, its plasma frequencies missed the measured ones by 13% in the median and were mostly too high, most of all in the magnets Fe and FeSn, at 1.7 and 2.6 times the measured."}, "notes": ["BoltzTraP2 interpolated the bands from 1455 irreducible k-points. The sums over the Fermi surface are at 300 K, without spin–orbit coupling. The plasma frequency is Drude's, unscreened. All electrons are taken to have one mean free path λ, which isn't calculated. Correlations that make electrons heavier are left out."], "values": {"plasma_frequency_eV": 4.99, "rms_fermi_velocity_1e5_m_per_s": 5.75, "resistivity_times_mean_free_path_1e-16_ohm_m2": 12.9, "lowest_plasma_frequency_eV": 4.6, "highest_plasma_frequency_eV": 5.53, "resistivity_times_mean_free_path_along_best_axis_1e-16_ohm_m2": 11.1, "resistivity_times_mean_free_path_along_worst_axis_1e-16_ohm_m2": 14.7}, "structure": {"cell": {"a": 4.235, "b": 6.053, "c": 12.703}, "sites": [["Rh", "2a", 0, 0, 0], ["Rh", "4i", 0, 0, 0.3396], ["Rh", "4j", 0.5, 0, 0.168], ["Ag", "2d", 0.5, 0, 0.5], ["Zn", "4h", 0, 0.2639, 0.5], ["Zn", "8l", 0, 0.2427, 0.171]], "relaxed_in": "r²SCAN", "starting_structure": "a calculated one from the Alexandria database"}, "ground_state": {"method": "r²SCAN", "program": "dft", "energy_above_hull_meV_per_atom": 0, "magnetic_order": "none"}, "notes_on_the_results": {"notes": ["The plasma frequency is 5.53 eV along a, 4.79 along b and 4.60 along c, with a root mean square of 4.99. On their own k-mesh, these sums have 0.39 states per eV and atom at the Fermi level.", "The resistivity times λ is 11.1 × 10⁻¹⁶ Ω m² along a, 13.5 along b and 14.7 along c, with a harmonic mean of 12.9."]}, "run_times": {"this_property": ["r²SCAN single point with band energies, 8 runs (12 atoms, 243 k-points): from 11 s (bands at 93 k-points) to 29 s (bands at 728 k-points) on 16 vCPUs (AMD EPYC), summing to 2.7 min.", "BoltzTraP2, band interpolation and Boltzmann transport, 4 runs (12 atoms, 7 bands): from 11 s (93 irreducible k-points) to 16 s (1,455 irreducible k-points) on 4 vCPUs (AMD EPYC), summing to 50 s.", "Together these used 47 vCPU-minutes."]}}